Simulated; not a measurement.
{"formula": "Na2HF", "space_group": "R-3m", "property": "effective masses", "method": {"name": "r²SCAN without spin–orbit coupling or phonons, as the bare bands' conductivity masses, averaged over each edge's carriers at 300 K", "program": "The DFT code and BoltzTraP2 26.3.1", "known_error": "In our tests against HSE06 with spin–orbit coupling, r²SCAN's mean masses were 8% off for the electrons of 12 semiconductors and 13% off for the holes of nine, which were mostly too light."}, "notes": ["A carrier's mass is the harmonic mean over directions.", "The distance to the next band is the least at one k-point, among the states within 0.1 eV of the edge.", "Values are capped at 50 mₑ. A heavier mass is only rough, and the interpolation's noise can make it far too light.", "Coordinates of k are in the reciprocal axes of the conventional cell.", "The remaining notes are on the crystal's structure and ground state.", "The gap in r²SCAN is typically 20 to 30% too narrow, by our tests."], "values": {"electron_mass_mₑ": 0.55, "electron_masses_by_direction_mₑ": {"in the ab plane": 0.68, "along c": 0.4}, "electron_density_of_states_mass_mₑ": 0.57, "effective_density_of_conduction_states_at_300_K_per_cm3": 1.1e+19, "conduction_bottom_at": "zone-boundary point k = (0, 0, 1.5)", "distance_to_the_next_conduction_band_eV": "over 5", "hole_mass_mₑ": 2.0, "hole_masses_by_direction_mₑ": {"in the ab plane": 1.3, "along c": "over 50"}, "hole_density_of_states_mass_mₑ": 7.7, "effective_density_of_valence_states_at_300_K_per_cm3": 5.4e+20, "valence_top_at": "near k = (0.34, 0.32, 0.43)", "distance_to_the_next_valence_band_eV": "over 3"}, "structure": {"cell": {"a": 3.309, "c": 16.222}, "sites": [["Na", "6c", 0, 0, 0.2479], ["H", "3a", 0, 0, 0], ["F", "3b", 0, 0, 0.5]], "relaxed_in": "r²SCAN", "starting_structure": "a calculated one from the Alexandria database"}, "ground_state": {"method": "r²SCAN", "program": "dft", "energy_above_hull_meV_per_atom": 6, "magnetic_order": "none"}, "notes_on_the_results": {"notes": ["Electrons, whose edge lies at the zone-boundary point k = (0, 0, 1.5): 0.68 mₑ in the ab plane and 0.40 along c, with a harmonic mean of 0.55. Their density-of-states mass, with all bands and valleys, is 0.57 mₑ. At the edge's own wavevector, the next band lies 6.94 eV higher. Among the states within 0.1 eV of the edge, that vertical distance falls to about 6.41 eV.", "The valence band comes within 0.02 eV of its top at a point near k = (0.33, 0.33, 0) too.", "Holes, whose edge lies at a point near k = (0.34, 0.32, 0.43): 1.33 mₑ in the ab plane and 96 along c, with a harmonic mean of 1.99. Their band comes within 0.02 eV of that edge at a point near k = (0.33, 0.33, 0). Their density-of-states mass, with all bands and valleys, is 7.72 mₑ. At the edge's own wavevector, the next band lies 3.65 eV lower. Among the states within 0.1 eV of the edge, that vertical distance falls to about 3.54 eV."]}, "run_times": {"this_property": ["r²SCAN single point with band energies, 6 runs (4 atoms, 196 k-points): from 3 s (bands at 1 k-point) to 6 s (bands at 291 k-points) on 4 vCPUs (Intel Xeon), summing to 28 s.", "BoltzTraP2, band interpolation and Boltzmann transport (4 atoms, 2 bands, 638 irreducible k-points): 12 s on 4 vCPUs (AMD EPYC).", "Together these used 2.7 vCPU-minutes."]}}